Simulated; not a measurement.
{"series": "Wet etching by HF, with 3 further water molecules: SiH₂(OH) bound to a dopant", "what_changes": "the group that leaves", "about": "These values are gathered from the members' own records, and the series may have further members that aren't given here. A pair of members is compared in the methods that have both. The methods disagree on it if two put it in opposite orders, each by more than any stated margin, and it's otherwise too close to tell if one is within that margin. Signs are counted likewise. A percentage is null where the mean size is within the margin. Agreement between methods doesn't show that they're right.", "quantities": [{"quantity": "the free-energy barrier at 25 °C, in kJ/mol, as the largest rise from the separate reactants, their complex or an intermediate", "methods_and_checks": ["Each cluster is a free molecule, whose name gives the bond that breaks after a dash, or as atoms 1 and 2 of its SMILES, and one step's rate isn't a film's etch rate. The functionals' values are def2-TZVPD single points by PySCF 2.15.1, in SMD water unless another continuum is named, on B3LYP-D4's structures, which a learned potential proposed, and with B3LYP-D4's vibrations. Any CCSD(T) is Psi4 1.11's DLPNO, with MP2's correction to the basis limit and ωB97M-V's solvation. The separate reactants are the cluster alone, and the etchant with its waters, each at 1 mol/L but for water, which is pure. Every method's barrier is along the path whose top is the lowest found by ωB97M-V, though it may start from a minimum beside that path, and every method's highest free energy is on that same path, which needn't be the lowest by the other methods. These calculations missed their check against measurements. ωB97M-V's barriers are 13 kJ/mol (17%) off on average for molecules in water, and order 49 of 53 clearly different pairs rightly, but its differences are about as far off as the measured ones are large. Against films' etch rates it's 27 kJ/mol (30%) off for Si, Ge and their compounds, and 44 (54%) too low for metals' oxides. It orders only 24 of 35 clear pairs of films rightly, and wrongly makes nitride faster than silica in dilute HF, and Ge slower than Si in H₂O₂."], "members": [{"member": "SiH₂(OH)–SiH₃", "note": "Associative.", "ωB97M-V": 82.5, "PBE0-D3(BJ)": 83.7, "r²SCAN-D4": 77.9, "LC-ωPBE-D3(BJ)": 99.1, "CCSD(T)": 94.9, "ωB97M-V in C-PCM": 92.2}, {"member": "SiH₂(OH)–BH₃⁻", "note": "Direct.", "ωB97M-V": 79.5, "PBE0-D3(BJ)": 73.2, "r²SCAN-D4": 64.7, "LC-ωPBE-D3(BJ)": 75.5, "CCSD(T)": 81.5, "ωB97M-V in C-PCM": 77.2}, {"member": "SiH₂(OH)–PH₂", "note": "Associative.", "ωB97M-V": 54.3, "PBE0-D3(BJ)": 54.2, "r²SCAN-D4": 47.0, "LC-ωPBE-D3(BJ)": 54.2, "CCSD(T)": 67.8, "ωB97M-V in C-PCM": 62.2}, {"member": "SiH₂(OH)–AsH₂", "note": "Associative.", "ωB97M-V": 57.0, "PBE0-D3(BJ)": 55.1, "r²SCAN-D4": 48.3, "LC-ωPBE-D3(BJ)": 54.4, "CCSD(T)": 70.8, "ωB97M-V in C-PCM": 60.7}, {"member": "SiH₂(OH)–SbH₂", "note": "Associative.", "ωB97M-V": 55.8, "PBE0-D3(BJ)": 55.5, "r²SCAN-D4": 49.3, "LC-ωPBE-D3(BJ)": 55.1, "CCSD(T)": 70.6, "ωB97M-V in C-PCM": 61.4}], "agreement": {"margin": 4.0, "all methods": {"on_each_member's_sign": {"agree": 5, "disagree": 0}, "on_each_pair's_order": {"agree": 6, "disagree": 0, "too_close_to_tell": 4}}, "PBE0-D3(BJ) against ωB97M-V": {"on_each_member's_sign": {"agree": 5, "disagree": 0}, "on_each_pair's_order": {"agree": 6, "disagree": 0, "too_close_to_tell": 4}, "mean_difference": -1.48, "mean_absolute_difference_as_percent_of_the_mean_size": 3.0, "mean_absolute_difference_in_changes_between_members_as_percent_of_their_mean_size": 21.0}, "r²SCAN-D4 against ωB97M-V": {"on_each_member's_sign": {"agree": 5, "disagree": 0}, "on_each_pair's_order": {"agree": 6, "disagree": 0, "too_close_to_tell": 4}, "mean_difference": -8.38, "mean_absolute_difference_as_percent_of_the_mean_size": 12.7, "mean_absolute_difference_in_changes_between_members_as_percent_of_their_mean_size": 28.2}, "LC-ωPBE-D3(BJ) against ωB97M-V": {"on_each_member's_sign": {"agree": 5, "disagree": 0}, "on_each_pair's_order": {"agree": 6, "disagree": 0, "too_close_to_tell": 4}, "mean_difference": 1.84, "mean_absolute_difference_as_percent_of_the_mean_size": 7.3, "mean_absolute_difference_in_changes_between_members_as_percent_of_their_mean_size": 54.6}, "CCSD(T) against ωB97M-V": {"on_each_member's_sign": {"agree": 5, "disagree": 0}, "on_each_pair's_order": {"agree": 6, "disagree": 0, "too_close_to_tell": 4}, "mean_difference": 11.3, "mean_absolute_difference_as_percent_of_the_mean_size": 17.2, "mean_absolute_difference_in_changes_between_members_as_percent_of_their_mean_size": 33.7}, "ωB97M-V in C-PCM against ωB97M-V": {"on_each_member's_sign": {"agree": 5, "disagree": 0}, "on_each_pair's_order": {"agree": 6, "disagree": 0, "too_close_to_tell": 4}, "mean_difference": 4.92, "mean_absolute_difference_as_percent_of_the_mean_size": 8.9, "mean_absolute_difference_in_changes_between_members_as_percent_of_their_mean_size": 35.2}}}, {"quantity": "the path's highest free energy above the separate reactants at 25 °C, in kJ/mol", "methods_and_checks": ["Each cluster is a free molecule, whose name gives the bond that breaks after a dash, or as atoms 1 and 2 of its SMILES, and one step's rate isn't a film's etch rate. The functionals' values are def2-TZVPD single points by PySCF 2.15.1, in SMD water unless another continuum is named, on B3LYP-D4's structures, which a learned potential proposed, and with B3LYP-D4's vibrations. Any CCSD(T) is Psi4 1.11's DLPNO, with MP2's correction to the basis limit and ωB97M-V's solvation. The separate reactants are the cluster alone, and the etchant with its waters, each at 1 mol/L but for water, which is pure. Every method's barrier is along the path whose top is the lowest found by ωB97M-V, though it may start from a minimum beside that path, and every method's highest free energy is on that same path, which needn't be the lowest by the other methods. These calculations missed their check against measurements. ωB97M-V's barriers are 13 kJ/mol (17%) off on average for molecules in water, and order 49 of 53 clearly different pairs rightly, but its differences are about as far off as the measured ones are large. Against films' etch rates it's 27 kJ/mol (30%) off for Si, Ge and their compounds, and 44 (54%) too low for metals' oxides. It orders only 24 of 35 clear pairs of films rightly, and wrongly makes nitride faster than silica in dilute HF, and Ge slower than Si in H₂O₂."], "members": [{"member": "SiH₂(OH)–SiH₃", "ωB97M-V": 82.5, "PBE0-D3(BJ)": 83.7, "r²SCAN-D4": 77.9, "LC-ωPBE-D3(BJ)": 99.1, "CCSD(T)": 94.9, "ωB97M-V in C-PCM": 92.2}, {"member": "SiH₂(OH)–BH₃⁻", "ωB97M-V": 79.5, "PBE0-D3(BJ)": 73.2, "r²SCAN-D4": 64.7, "LC-ωPBE-D3(BJ)": 75.5, "CCSD(T)": 81.5, "ωB97M-V in C-PCM": 77.2}, {"member": "SiH₂(OH)–PH₂", "ωB97M-V": 54.3, "PBE0-D3(BJ)": 54.2, "r²SCAN-D4": 47.0, "LC-ωPBE-D3(BJ)": 54.2, "CCSD(T)": 67.8, "ωB97M-V in C-PCM": 62.2}, {"member": "SiH₂(OH)–AsH₂", "ωB97M-V": 57.0, "PBE0-D3(BJ)": 55.1, "r²SCAN-D4": 48.3, "LC-ωPBE-D3(BJ)": 54.4, "CCSD(T)": 70.8, "ωB97M-V in C-PCM": 60.7}, {"member": "SiH₂(OH)–SbH₂", "ωB97M-V": 55.8, "PBE0-D3(BJ)": 55.5, "r²SCAN-D4": 49.3, "LC-ωPBE-D3(BJ)": 55.1, "CCSD(T)": 70.6, "ωB97M-V in C-PCM": 61.4}], "agreement": {"margin": 4.0, "all methods": {"on_each_member's_sign": {"agree": 5, "disagree": 0}, "on_each_pair's_order": {"agree": 6, "disagree": 0, "too_close_to_tell": 4}}, "PBE0-D3(BJ) against ωB97M-V": {"on_each_member's_sign": {"agree": 5, "disagree": 0}, "on_each_pair's_order": {"agree": 6, "disagree": 0, "too_close_to_tell": 4}, "mean_difference": -1.48, "mean_absolute_difference_as_percent_of_the_mean_size": 3.0, "mean_absolute_difference_in_changes_between_members_as_percent_of_their_mean_size": 21.0}, "r²SCAN-D4 against ωB97M-V": {"on_each_member's_sign": {"agree": 5, "disagree": 0}, "on_each_pair's_order": {"agree": 6, "disagree": 0, "too_close_to_tell": 4}, "mean_difference": -8.38, "mean_absolute_difference_as_percent_of_the_mean_size": 12.7, "mean_absolute_difference_in_changes_between_members_as_percent_of_their_mean_size": 28.2}, "LC-ωPBE-D3(BJ) against ωB97M-V": {"on_each_member's_sign": {"agree": 5, "disagree": 0}, "on_each_pair's_order": {"agree": 6, "disagree": 0, "too_close_to_tell": 4}, "mean_difference": 1.84, "mean_absolute_difference_as_percent_of_the_mean_size": 7.3, "mean_absolute_difference_in_changes_between_members_as_percent_of_their_mean_size": 54.6}, "CCSD(T) against ωB97M-V": {"on_each_member's_sign": {"agree": 5, "disagree": 0}, "on_each_pair's_order": {"agree": 6, "disagree": 0, "too_close_to_tell": 4}, "mean_difference": 11.3, "mean_absolute_difference_as_percent_of_the_mean_size": 17.2, "mean_absolute_difference_in_changes_between_members_as_percent_of_their_mean_size": 33.7}, "ωB97M-V in C-PCM against ωB97M-V": {"on_each_member's_sign": {"agree": 5, "disagree": 0}, "on_each_pair's_order": {"agree": 6, "disagree": 0, "too_close_to_tell": 4}, "mean_difference": 4.92, "mean_absolute_difference_as_percent_of_the_mean_size": 8.9, "mean_absolute_difference_in_changes_between_members_as_percent_of_their_mean_size": 35.2}}}, {"quantity": "the free energy of the whole reaction with the neutral reagent, between separate molecules with no explicit water at 25 °C, in kJ/mol", "methods_and_checks": ["Each cluster is a free molecule, whose name gives the bond that breaks after a dash, or as atoms 1 and 2 of its SMILES, and one step's rate isn't a film's etch rate. The functionals' values are def2-TZVPD single points by PySCF 2.15.1, in SMD water unless another continuum is named, on B3LYP-D4's structures, which a learned potential proposed, and with B3LYP-D4's vibrations. Any CCSD(T) is Psi4 1.11's DLPNO, with MP2's correction to the basis limit and ωB97M-V's solvation. The separate reactants are the cluster alone, and the etchant with its waters, each at 1 mol/L but for water, which is pure.", "Against eight measured equilibria, ωB97M-V's net reactions are 28 kJ/mol (109%) too favourable for the four in which HF replaces a borate's OH, and 6 (47%) off on average for the rest.", "Against the NBS tables (Wagman et al., J. Phys. Chem. Ref. Data 11, Suppl. 2, 1982), ωB97M-V in SMD hydrates a lone HF 14 kJ/mol (43%) too weakly, and a water 4 kJ/mol (16%) too strongly, which by itself makes the side with HF too high."], "members": [{"member": "SiH₂(OH)–SiH₃", "ωB97M-V": -153.3, "PBE0-D3(BJ)": -130.8, "r²SCAN-D4": -148.1, "LC-ωPBE-D3(BJ)": -138.0, "CCSD(T)": -148.4, "ωB97M-V in C-PCM": -154.7}, {"member": "SiH₂(OH)–BH₃⁻", "ωB97M-V": -135.4, "PBE0-D3(BJ)": -119.8, "r²SCAN-D4": -135.1, "LC-ωPBE-D3(BJ)": -126.3, "CCSD(T)": -134.0, "ωB97M-V in C-PCM": -132.2}, {"member": "SiH₂(OH)–PH₂", "ωB97M-V": -122.3, "PBE0-D3(BJ)": -104.7, "r²SCAN-D4": -118.5, "LC-ωPBE-D3(BJ)": -111.8, "CCSD(T)": -119.6, "ωB97M-V in C-PCM": -125.1}, {"member": "SiH₂(OH)–AsH₂", "ωB97M-V": -116.6, "PBE0-D3(BJ)": -99.7, "r²SCAN-D4": -114.0, "LC-ωPBE-D3(BJ)": -107.5, "CCSD(T)": -113.5, "ωB97M-V in C-PCM": -118.5}, {"member": "SiH₂(OH)–SbH₂", "ωB97M-V": -119.9, "PBE0-D3(BJ)": -100.8, "r²SCAN-D4": -116.6, "LC-ωPBE-D3(BJ)": -110.1, "CCSD(T)": -115.3, "ωB97M-V in C-PCM": -121.6}], "agreement": {"margin": 4.0, "all methods": {"on_each_member's_sign": {"agree": 5, "disagree": 0}, "on_each_pair's_order": {"agree": 8, "disagree": 0, "too_close_to_tell": 2}}, "PBE0-D3(BJ) against ωB97M-V": {"on_each_member's_sign": {"agree": 5, "disagree": 0}, "on_each_pair's_order": {"agree": 8, "disagree": 0, "too_close_to_tell": 2}, "mean_difference": 18.3, "mean_absolute_difference_as_percent_of_the_mean_size": 14.2, "mean_absolute_difference_in_changes_between_members_as_percent_of_their_mean_size": 18.0}, "r²SCAN-D4 against ωB97M-V": {"on_each_member's_sign": {"agree": 5, "disagree": 0}, "on_each_pair's_order": {"agree": 8, "disagree": 0, "too_close_to_tell": 2}, "mean_difference": 3.04, "mean_absolute_difference_as_percent_of_the_mean_size": 2.3, "mean_absolute_difference_in_changes_between_members_as_percent_of_their_mean_size": 12.4}, "LC-ωPBE-D3(BJ) against ωB97M-V": {"on_each_member's_sign": {"agree": 5, "disagree": 0}, "on_each_pair's_order": {"agree": 8, "disagree": 0, "too_close_to_tell": 2}, "mean_difference": 10.8, "mean_absolute_difference_as_percent_of_the_mean_size": 8.3, "mean_absolute_difference_in_changes_between_members_as_percent_of_their_mean_size": 15.5}, "CCSD(T) against ωB97M-V": {"on_each_member's_sign": {"agree": 5, "disagree": 0}, "on_each_pair's_order": {"agree": 8, "disagree": 0, "too_close_to_tell": 2}, "mean_difference": 3.34, "mean_absolute_difference_as_percent_of_the_mean_size": 2.6, "mean_absolute_difference_in_changes_between_members_as_percent_of_their_mean_size": 10.0}, "ωB97M-V in C-PCM against ωB97M-V": {"on_each_member's_sign": {"agree": 5, "disagree": 0}, "on_each_pair's_order": {"agree": 8, "disagree": 0, "too_close_to_tell": 2}, "mean_difference": -0.92, "mean_absolute_difference_as_percent_of_the_mean_size": 1.7, "mean_absolute_difference_in_changes_between_members_as_percent_of_their_mean_size": 14.1}}}]}